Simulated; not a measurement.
{"material": "amorphous SiO₂/largely crystalline HfO₂ with an oxide layer of 50% Ta and 50% Y", "family": "dipole layers between amorphous silica and largely crystalline hafnia", "design": {"dopant": "Y", "codopant": "Ta", "share": 50}, "added_cations_1e14_per_cm2": {"Ta": 3.63, "Y": 3.63}, "method": "Learned potentials made this structure. NEP89 quenched the two films, and PET-MAD relaxed them, and then, with every mass set to 25 u, melted the middle of the stack at 5000 K, held it at 3200 K for 4.5 ps, cooled it to 1400 K in 9 ps and then to 100 K, and relaxed it. r²SCAN at 500 eV (PAW, Γ point, dipole correction) then relaxed it for up to 12 steps, towards 0.12 eV/Å. Atoms tagged 0 stayed where the potentials put them, and those tagged 2 moved as one body. The undoped stacks' and crystalline oxides' values were calculated beforehand in the DFT code, with the same PAW files. A threshold shift is the vacuum step of a blank, which is the same stack with a layer of HfO₂, less this stack's.", "check_against_measurements": "This method missed its check: for six elements, differences between mean shifts were 0.32 V off, where 0.25 was allowed and predicting no change gives 0.44. That supports a large change's direction, and not its size. The other quantities are unchecked. Measured with Y alone, in other stacks: −0.14 V for 0.1 nm of its oxide, and −0.22 V for 0.7 nm (Zheng et al., IEEE Transactions on Electron Devices, 2022).", "limits": "There is no silicon channel, gate metal or fixed charge, and the layer was put at the interface by hand. The potentials have no explicit long-range electrostatics. PET-MAD's energies favour large dipoles more than r²SCAN's do, so it probably exaggerates differences between layers. The slab's free faces can set its gap. The melt's height is fixed by an assumed volume for each oxide, which the added thickness mostly repeats.", "note": "This is one small glass. Its step scatters from glass to glass by 0.6 to 1.2 V, depending on the layer, so only the mean of many is a prediction. A state's shares are as the DFT code divides it among the atoms, and another division would give other shares.", "zero_of_the_shifts": "The blank only adds HfO₂ to HfO₂, which should shift nothing, yet its vacuum step lies 0.26 ± 0.05 V from that of the stack with no layer, for an unknown cause. So the zero of these shifts is unsure by about that much, and those from the blank were mostly more negative than the measured ones. This layer's mean shift is negative from the blank and positive from the stack with no layer, so the calculation doesn't show which way it moves a threshold.", "threshold_shift_of_all_cells_V": {"mean": -0.255, "standard_error": 0.076, "cells": 125, "mean_from_the_stack_with_no_layer": 0.014}, "r2SCAN": {"vacuum_step_hafnia_less_silica_eV": -1.534, "slab_gap_eV": 3.353, "highest_filled_state_shares": {"O": 0.95, "Si": 0.04, "Hf": 0.0, "Y": 0.01, "Ta": 0.0}, "lowest_empty_state_shares": {"O": 0.34, "Si": 0.0, "Hf": 0.09, "Y": 0.01, "Ta": 0.56}, "threshold_shift_V": 0.363, "largest_force_left_eV_per_angstrom": 0.08, "dopants": {"Ta": {"effective_coordination_number": 4.85, "oxygen_bond_angstrom": 1.938, "share_of_its_oxygens_on_Si": 0.0, "share_of_its_oxygens_on_Hf": 0.78}, "Y": {"effective_coordination_number": 6.01, "oxygen_bond_angstrom": 2.335, "share_of_its_oxygens_on_Si": 0.3, "share_of_its_oxygens_on_Hf": 0.61}}, "Si_O_Si_bridges": 46, "oxygens_on_one_Si": 4, "O_O_bonds": 0}, "structure_from_the_learned_potentials": {"cell_angstrom": [10.5, 10.5, 29.0], "elements": "O O O O O Si Si O O O O O O O Si O O Si O O O Si Si Si Si O O Si O O O Si O Si O O O O O O O Si O O O Si O Si O O Si Si O O Si O Si O O Si Si O O O Si O Si O O Si O Si Hf Hf Hf Hf Hf O O O O Hf O O Hf O Hf Hf Hf O O O O Hf O Hf O O O O O O O O O O O O O O O Hf Hf O Hf O Hf O O O Hf O Hf O O O O Hf O Hf O Hf Hf Hf O O O O O O O O O Hf O O Y Ta O O O O O O O Ta O O Y Ta O Y O Ta O Y O O", "tags": "111011110011111000011110100010110000011011011000010000010010110001100001212121212122212122111222111222212211211212212212111122111111212212212211111111111111111111111111", "positions_angstrom": [[4.483, 6.371, 10.9], [2.206, 7.468, 10.182], [2.42, 4.84, 9.838], [6.349, 4.383, 5.615], [6.788, 9.039, 9.015], [2.887, 6.14, 10.762], [1.492, 4.34, 12.553], [5.283, 3.196, 12.122], [3.03, 7.819, 5.968], [0.044, 4.913, 8.346], [0.137, 0.106, 9.998], [8.005, 3.136, 12.005], [9.807, 9.575, 12.504], [6.751, 5.179, 11.324], [3.015, 10.157, 11.972], [4.617, 9.996, 6.136], [5.6, 1.878, 5.622], [1.66, 4.864, 8.402], [2.139, 3.711, 7.37], [2.217, 5.736, 12.183], [6.948, 7.729, 11.213], [6.627, 3.586, 11.296], [2.478, 8.794, 9.288], [7.954, 4.515, 5.88], [6.097, 6.472, 10.648], [3.749, 8.804, 8.316], [10.024, 2.492, 7.301], [2.183, 3.877, 5.749], [6.498, 2.933, 9.812], [4.959, 3.397, 7.695], [1.566, 0.279, 12.359], [9.481, 2.996, 11.33], [3.728, 3.622, 5.319], [8.817, 10.15, 6.016], [9.662, 0.844, 5.284], [1.021, 2.878, 5.154], [1.15, 9.013, 8.314], [2.644, 3.123, 12.326], [6.363, 6.404, 9.057], [2.187, 6.271, 7.807], [0.124, 4.092, 11.716], [3.969, 2.412, 11.584], [5.723, 0.973, 8.094], [9.161, 8.64, 9.752], [2.893, 9.907, 10.376], [6.803, 7.678, 8.166], [1.872, 5.429, 5.34], [10.202, 9.527, 8.798], [5.679, 7.827, 6.997], [3.584, 0.533, 15.606], [5.149, 3.364, 6.067], [10.038, 2.383, 5.673], [9.385, 9.998, 7.517], [8.171, 4.303, 7.495], [5.798, 0.552, 6.512], [4.034, 2.285, 9.955], [9.48, 3.697, 8.243], [8.848, 3.365, 5.133], [9.931, 1.603, 11.984], [4.233, 8.568, 6.802], [7.661, 9.007, 10.404], [9.281, 3.095, 9.725], [7.244, 10.468, 6.132], [8.555, 5.945, 5.363], [9.135, 7.288, 6.082], [1.188, 4.265, 14.129], [5.296, 2.348, 8.886], [8.223, 7.359, 7.441], [0.26, 7.228, 6.26], [1.817, 6.752, 6.295], [8.934, 8.699, 5.281], [0.098, 0.144, 11.644], [1.045, 1.289, 23.43], [5.396, 4.892, 19.744], [3.639, 3.039, 22.346], [10.336, 8.431, 19.789], [8.888, 6.539, 22.322], [3.868, 3.091, 20.131], [2.523, 4.788, 22.05], [6.903, 9.277, 19.324], [7.768, 4.79, 22.038], [2.465, 3.125, 18.418], [5.01, 3.043, 23.819], [7.452, 10.034, 23.856], [6.304, 1.288, 23.442], [9.79, 8.74, 17.797], [3.64, 6.541, 22.343], [5.466, 1.384, 16.149], [8.886, 10.039, 22.321], [2.196, 3.037, 23.867], [0.922, 9.961, 15.976], [9.552, 6.502, 20.073], [1.212, 10.042, 19.568], [6.305, 4.789, 23.439], [10.254, 3.039, 23.797], [1.049, 4.787, 23.432], [5.732, 9.842, 16.665], [3.575, 9.0, 12.904], [0.551, 6.204, 16.678], [5.049, 1.295, 21.86], [5.05, 8.289, 21.859], [7.453, 6.539, 23.853], [2.195, 6.54, 23.859], [4.178, 10.108, 20.044], [7.769, 8.288, 22.035], [10.296, 1.292, 21.841], [9.593, 4.027, 17.791], [9.048, 3.063, 20.131], [10.297, 8.293, 21.842], [6.732, 4.744, 18.12], [1.223, 1.362, 17.814], [6.306, 8.287, 23.437], [7.764, 2.963, 18.371], [7.453, 3.04, 23.855], [1.048, 8.29, 23.43], [6.423, 6.509, 20.09], [3.638, 10.042, 22.342], [5.009, 10.042, 23.814], [8.632, 0.049, 15.824], [2.194, 10.04, 23.863], [10.457, 4.448, 15.917], [1.71, 5.043, 18.877], [5.121, 1.442, 19.714], [9.23, 10.075, 20.272], [10.255, 6.54, 23.797], [5.009, 6.541, 23.819], [9.142, 1.167, 18.106], [7.504, 9.764, 17.551], [6.554, 1.204, 18.168], [5.406, 8.171, 19.834], [1.093, 2.886, 19.885], [10.351, 4.651, 19.668], [8.886, 3.04, 22.322], [0.027, 1.144, 19.709], [2.521, 1.292, 22.047], [10.297, 4.788, 21.844], [10.444, 2.281, 15.364], [2.524, 8.293, 22.049], [5.047, 4.794, 21.86], [2.292, 7.982, 16.828], [10.253, 10.045, 23.796], [7.768, 1.289, 22.044], [4.451, 3.156, 15.529], [5.628, 4.555, 16.419], [6.088, 6.046, 15.251], [6.105, 0.656, 14.405], [2.861, 10.054, 17.862], [7.765, 7.034, 15.212], [7.452, 10.281, 11.322], [3.825, 6.413, 20.138], [4.244, 7.998, 18.215], [6.417, 3.05, 19.928], [9.644, 7.896, 14.97], [8.82, 5.384, 15.204], [3.949, 1.618, 18.032], [0.328, 8.06, 16.366], [4.005, 0.945, 12.238], [4.139, 4.98, 17.908], [8.016, 10.314, 13.398], [2.815, 6.656, 18.364], [6.889, 2.951, 16.387], [4.909, 9.334, 14.551], [7.007, 8.414, 14.107], [10.23, 0.848, 16.477], [7.568, 7.799, 16.852], [2.522, 2.41, 14.86], [1.872, 3.627, 16.573], [1.588, 7.556, 19.357]]}, "structure_after_r2SCAN": {"cell_angstrom": [10.5, 10.5, 29.0], "elements": "O O O O O Si Si O O O O O O O Si O O Si O O O Si Si Si Si O O Si O O O Si O Si O O O O O O O Si O O O Si O Si O O Si Si O O Si O Si O O Si Si O O O Si O Si O O Si O Si Hf Hf Hf Hf Hf O O O O Hf O O Hf O Hf Hf Hf O O O O Hf O Hf O O O O O O O O O O O O O O O Hf Hf O Hf O Hf O O O Hf O Hf O O O O Hf O Hf O Hf Hf Hf O O O O O O O O O Hf O O Y Ta O O O O O O O Ta O O Y Ta O Y O Ta O Y O O", "tags": "111011110011111000011110100010110000011011011000010000010010110001100001212121212122212122111222111222212211211212212212111122111111212212212211111111111111111111111111", "positions_angstrom": [[4.5, 6.4, 10.951], [2.224, 7.474, 10.207], [2.454, 4.861, 9.826], [6.349, 4.383, 5.615], [6.779, 9.072, 8.952], [2.901, 6.137, 10.792], [1.506, 4.211, 12.432], [5.311, 3.107, 12.08], [3.03, 7.819, 5.968], [0.044, 4.913, 8.346], [0.098, 0.048, 10.053], [8.052, 3.147, 11.961], [9.756, 9.603, 12.587], [6.741, 5.192, 11.381], [2.999, 10.072, 11.898], [4.617, 9.996, 6.136], [5.6, 1.878, 5.622], [1.66, 4.864, 8.402], [2.139, 3.711, 7.37], [2.263, 5.646, 12.217], [6.985, 7.799, 11.192], [6.654, 3.582, 11.288], [2.469, 8.785, 9.275], [7.954, 4.515, 5.88], [6.113, 6.495, 10.692], [3.749, 8.804, 8.316], [10.024, 2.492, 7.301], [2.183, 3.877, 5.749], [6.512, 2.992, 9.78], [4.959, 3.397, 7.695], [1.561, 0.16, 12.445], [9.52, 3.015, 11.282], [3.728, 3.622, 5.319], [8.817, 10.15, 6.016], [9.662, 0.844, 5.284], [1.021, 2.878, 5.154], [1.15, 9.013, 8.314], [2.627, 3.02, 12.099], [6.377, 6.435, 9.102], [2.187, 6.271, 7.807], [0.137, 4.178, 11.554], [4.001, 2.325, 11.527], [5.723, 0.973, 8.094], [9.164, 8.585, 9.692], [2.804, 9.977, 10.303], [6.803, 7.678, 8.166], [1.872, 5.429, 5.34], [10.202, 9.527, 8.798], [5.679, 7.827, 6.997], [3.346, -0.336, 15.318], [5.149, 3.364, 6.067], [10.038, 2.383, 5.673], [9.385, 9.998, 7.517], [8.171, 4.303, 7.495], [5.798, 0.552, 6.512], [4.078, 2.189, 9.914], [9.48, 3.697, 8.243], [8.848, 3.365, 5.133], [10.138, 1.698, 11.933], [4.233, 8.568, 6.802], [7.693, 9.053, 10.289], [9.265, 3.047, 9.688], [7.244, 10.468, 6.132], [8.555, 5.945, 5.363], [9.135, 7.288, 6.082], [1.121, 3.834, 13.94], [5.328, 2.351, 8.87], [8.223, 7.359, 7.441], [0.26, 7.228, 6.26], [1.817, 6.752, 6.295], [8.934, 8.699, 5.281], [0.045, 0.147, 11.702], [0.863, 0.45, 22.988], [5.178, 4.064, 19.302], [3.458, 2.2, 21.903], [10.173, 7.623, 19.35], [8.706, 5.7, 21.879], [3.689, 2.258, 19.718], [2.341, 3.949, 21.607], [6.68, 8.416, 18.965], [7.586, 3.951, 21.595], [2.297, 2.306, 18.031], [4.828, 2.204, 23.376], [7.271, 9.194, 23.413], [6.123, 0.448, 22.999], [9.583, 7.924, 17.371], [3.459, 5.702, 21.9], [5.245, 0.505, 15.807], [8.704, 9.2, 21.878], [2.015, 2.198, 23.424], [0.726, 9.134, 15.63], [9.418, 5.689, 19.644], [1.028, 9.251, 19.202], [6.123, 3.95, 22.996], [10.073, 2.2, 23.354], [0.867, 3.948, 22.99], [5.561, 8.989, 16.366], [3.532, 8.769, 12.608], [0.457, 5.403, 16.44], [4.868, 0.456, 21.417], [4.868, 7.45, 21.416], [7.272, 5.7, 23.41], [2.014, 5.7, 23.416], [3.975, 9.25, 19.603], [7.587, 7.449, 21.592], [10.115, 0.453, 21.398], [9.397, 3.212, 17.414], [8.866, 2.216, 19.714], [10.116, 7.454, 21.4], [6.522, 3.893, 17.691], [1.024, 0.545, 17.401], [6.124, 7.448, 22.994], [7.568, 2.135, 17.975], [7.271, 2.201, 23.412], [0.867, 7.451, 22.987], [6.198, 5.676, 19.643], [3.456, 9.203, 21.899], [4.827, 9.203, 23.371], [8.418, -0.741, 15.463], [2.012, 9.201, 23.42], [10.318, 3.665, 15.593], [1.55, 4.238, 18.532], [4.954, 0.592, 19.299], [9.029, 9.246, 19.808], [10.074, 5.701, 23.354], [4.827, 5.702, 23.376], [8.969, 0.366, 17.673], [7.356, 8.917, 17.234], [6.407, 0.345, 17.816], [5.143, 7.314, 19.372], [0.912, 2.067, 19.48], [10.186, 3.829, 19.248], [8.704, 2.201, 21.88], [-0.167, 0.342, 19.284], [2.34, 0.452, 21.604], [10.115, 3.948, 21.402], [10.32, 1.53, 14.974], [2.342, 7.454, 21.606], [4.866, 3.955, 21.417], [2.209, 7.11, 16.12], [10.071, 9.206, 23.353], [7.587, 0.45, 21.601], [4.244, 2.273, 15.125], [5.426, 3.651, 15.999], [5.894, 5.157, 14.872], [5.82, -0.298, 14.102], [2.627, 9.224, 17.455], [7.55, 6.153, 14.918], [7.549, 10.302, 11.23], [3.592, 5.605, 19.652], [4.037, 7.118, 17.691], [6.219, 2.225, 19.518], [9.457, 7.054, 14.603], [8.663, 4.551, 14.895], [3.776, 0.777, 17.647], [0.179, 7.24, 15.955], [3.945, 0.875, 12.245], [3.923, 4.111, 17.449], [7.709, 9.428, 13.247], [2.596, 5.802, 17.759], [6.689, 2.061, 15.991], [4.575, 8.364, 14.412], [6.719, 7.503, 13.869], [10.051, 0.065, 16.05], [7.369, 6.918, 16.55], [2.312, 1.628, 14.403], [1.704, 2.807, 16.209], [1.401, 6.873, 18.632]]}, "run_times": ["melt and quench of 2 cells with the learned potential PET-MAD, 64 runs (168 atoms): 2,266 to 6,217 s each on 4 vCPUs (AMD EPYC, Intel Xeon).", "r²SCAN relaxation, 128 runs (168 atoms): 132 to 744 s each on 16 vCPUs (AMD EPYC, Intel Xeon).", "HSE06 single point, 4 runs (168 atoms): 416 to 631 s each on 16 vCPUs (AMD EPYC)."]}